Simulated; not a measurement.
{"formula": "BiMnO3", "space_group": "Pnma", "property": "surface energy and work function", "of": {"face": "(0 0 1)", "termination": "2 O, with O at 0.61 Å beneath it as cut"}, "method": {"name": "r²SCAN on a slab", "program": "dft", "known_error": "In our r²SCAN tests on four faces of Fe and Ni, work functions were 0.25 to 1.0 eV too low, and Fe's mean surface energy matched measurement; other magnets' are untested."}, "notes": ["The slab was started in the crystal's magnetic order, and no other was tried at the face.", "The surface stress is rough: in our test on one face of a metal, it went from 0.8 to 1.9 N/m with the mesh and the thickness.", "The moments are sizes, for each element's outermost atoms, however deep those lie. Each is within a sphere whose radius is about 0.4 of its atom's shortest bond, so a change in that bond at the face changes the value by that alone.", "The cut breaks 13.7 Bi–O (2.31 to 2.66 Å) and 9.1 Mn–O (2.01 Å) bonds per nm², for the two new faces together.", "The slab's atoms weren't shaken in DFT, so any distortion that orders the orbitals at the face may have been missed. In our tests with a U on six faces whose ions have a choice of orbitals, shaking lowered two surface energies, by 12 and 23%.", "The slab is bare and stoichiometric. A learned potential (PET-OMat) chose its cut and starting positions, from which r²SCAN relaxed it. A reconstruction may have been missed, and no other thickness was tried.", "The values leave out spin–orbit coupling.", "The remaining notes are on the crystal's structure and ground state.", "Without a U, r²SCAN can turn an insulating oxide or halide with moments into a metal.", "r²SCAN can give a metal moments that are too large, or that the real one lacks, and can choose the wrong order."], "caution": "Some of these results are doubtful; see the notes after them.", "values": {"surface_energy_J_per_m2": 0.77, "work_function_eV": 4.37, "tensile_surface_stress_averaged_over_directions_N_per_m": 1.1, "outer_atoms_move_out_from_slab_middle_A": {"O": -0.21}, "moment_within_spheres_of_topmost_atoms_μB": {"Mn": 3.23}, "their_moment_within_spheres_in_the_crystal_μB": {"Mn": 3.43}}, "structure": {"cell": {"a": 5.623, "b": 7.782, "c": 5.425}, "sites": [["Bi", "4c", 0.0504, 0.25, 0.4924], ["Mn", "4a", 0, 0, 0], ["O", "4c", 0.4755, 0.25, 0.5883], ["O", "8d", 0.2017, 0.5424, 0.7006]], "relaxed_in": "r²SCAN", "starting_structure": "a calculated one from the Materials Project", "slab": {"atoms": 60, "thickness_A": 16.3, "surface_cell": {"a": 5.62, "b": 7.78, "gamma": 90.0}}}, "ground_state": {"method": "r²SCAN", "program": "dft", "energy_above_hull_meV_per_atom": 46, "magnetic_order": "ferromagnetic", "kind_of_order_is_decided_in_this_method": false}, "notes_on_the_results": {"notes": ["In r²SCAN+U (U = 1.7 eV on Mn) the crystal has a gap of 0.42 eV. Here it's relaxed and cut without the U, which our slabs keep only for closed shells, or for magnets with a clear gap. The slab's d or f electrons may still have settled in other orbitals than the crystal's, which isn't checked directly.", "The remaining notes are on the crystal's structure and ground state.", "Another structure of this formula, one from the Materials Project in space group C2/c, lies 11 meV per atom below the crystal.", "A state with opposed spins, which keeps the starting structure's unequal bonds, lies a little higher, and the real crystal may be in it."]}, "run_times": {"this_property": ["The learned potential PET-OMat, first guess at the structure, which DFT may not use (20 atoms): 9 s on 4 vCPUs (Intel Xeon).", "The learned potential PET-OMat, screening and relaxations of candidate slabs, 4 runs: from 55 s (at most 96 atoms, 1 face) to 4.4 min (at most 96 atoms, 11 faces) on 16 vCPUs, summing to 8.9 min.", "r²SCAN relaxation in a fixed cell (40 atoms, 35 k-points, spin-polarised, cell with vacuum, 8 steps): 1.9 min on 16 vCPUs (AMD EPYC).", "r²SCAN single point, 3 runs (spin-polarised): from 1.8 min (20 atoms, 840 k-points) to 4.0 min (40 atoms, 70 k-points, cell with vacuum) on 4 vCPUs (AMD EPYC), summing to 7.8 min.", "r²SCAN single point, 3 runs (spin-polarised): from 50 s (20 atoms, 900 k-points) to 4.3 min (60 atoms, 70 k-points, cell with vacuum) on 16 vCPUs, summing to 7.6 min.", "r²SCAN single point with band energies (40 atoms, 70 k-points, bands at 22 k-points, spin-polarised, cell with vacuum): 2.3 min on 16 vCPUs (AMD EPYC).", "r²SCAN relaxation in a fixed cell, 2 runs (spin-polarised, cell with vacuum): 2.9 min (60 atoms, 35 k-points, 8 steps) and 3.0 min (40 atoms, 49 k-points, 11 steps) on 16 vCPUs (AMD EPYC).", "Together these used 7.6 vCPU-hours.", "These runs were for 3 cuts of its faces together."]}}